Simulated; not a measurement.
{"formula": "Zn3InAlO6", "space_group": "R3m", "property": "surface energy and band edges", "of": {"face": "(0 1 -1 2)", "terminations": ["half a plane of In, with O at 0.50 Å and Al at 0.75 Å beneath it as cut", "half a plane of In, with O at 0.50 Å and Zn at 0.76 Å beneath it as cut"]}, "method": {"name": "r²SCAN on a slab", "program": "dft"}, "notes": ["The cut leaves half of one plane on each side, and a face that ends in a whole plane can have very different values.", "The cut breaks 6.6 In–O (2.17 to 2.18 Å), 6.6 Zn–O (1.98 Å) and 2.2 Al–O (1.88 Å) bonds per nm², for the two new faces together.", "The slab's two sides differ, so its energy and stress are their means, and any pair of numbers is in the order of the terminations.", "The slab is bare and stoichiometric. A learned potential (PET-OMat) chose its cut.", "The remaining notes are on the crystal's structure and ground state.", "The gap of an oxide of Zn, Cd, In or tetravalent Sn in r²SCAN is often half the real one."], "caution": "Some of these results are doubtful; see the notes after them.", "values": {"mean_surface_energy_J_per_m2": null, "ionisation_energy_eV": null, "electron_affinity_eV": null}, "structure": {"cell": {"a": 3.249, "c": 41.285}, "sites": [["Zn", "3a", 0, 0, 0], ["Zn", "3a", 0, 0, 0.1222], ["Zn", "3a", 0, 0, 0.5184], ["In", "3a", 0, 0, 0.2592], ["Al", "3a", 0, 0, 0.3944], ["O", "3a", 0, 0, 0.0612], ["O", "3a", 0, 0, 0.1699], ["O", "3a", 0, 0, 0.349], ["O", "3a", 0, 0, 0.44], ["O", "3a", 0, 0, 0.5659], ["O", "3a", 0, 0, 0.9527]], "relaxed_in": "r²SCAN", "starting_structure": "a calculated one, made by putting other elements into a structure from the Materials Project or the Crystallography Open Database and relaxing it with the learned potential PET-OMat", "slab": {"atoms": 132, "thickness_A": 16.7, "surface_cell": {"a": 6.5, "b": 13.89, "gamma": 90.0}}}, "ground_state": {"method": "r²SCAN", "program": "dft", "energy_above_hull_meV_per_atom": 33, "magnetic_order": "none"}, "notes_on_the_results": {"notes": ["As cut, the slab has an electric field inside, from a polar cut or from charge that passes between its sides, and it wasn't relaxed. Another termination of this face needn't have one. Such a field tilts a slab's levels, and makes its energy depend on its thickness. So its figures are unreliable, and none is given as a value."], "on_the_method": {"known_error": "None applies, since it gives no value."}}, "run_times": {"this_property": ["The learned potential PET-OMat, first guess at the structure, which DFT may not use (11 atoms): 17 s on 4 vCPUs (AMD EPYC).", "The learned potential PET-OMat, screening and relaxations of candidate slabs, 5 runs (at most 128 atoms): from 93 s (1 face) to 5.0 min (13 faces) on 16 vCPUs, summing to 15 min.", "r²SCAN single point, 20 runs: from 23 s (77 atoms, 3 k-points, cell with vacuum) to 9.6 min (132 atoms, 36 k-points, cell with vacuum) on 16 vCPUs, summing to 54 min.", "r²SCAN single point, 5 runs: from 11 s (11 atoms, 126 k-points) to 36 s (22 atoms, 72 k-points) on 4 vCPUs (Intel Xeon), summing to 1.9 min.", "r²SCAN relaxation in a fixed cell, 2 runs (6 k-points, cell with vacuum): 51 s (77 atoms, 6 steps) and 2.3 min (121 atoms, 5 steps) on 16 vCPUs (Intel Xeon).", "r²SCAN single point (11 atoms, 120 k-points): 17 s on 4 vCPUs (Intel Xeon 6975P-C).", "r²SCAN single point with band energies (121 atoms, 8 k-points, bands at 22 k-points, cell with vacuum): 1.7 min on 16 vCPUs (AMD EPYC).", "r²SCAN single point with band energies, 2 runs (11 atoms, bands at 1 k-point): 4 s (100 k-points) and 14 s (64 k-points) on 4 vCPUs (Intel Xeon).", "HSE06 single point with band energies (11 atoms, 100 k-points, bands at 1 k-point): 15 s on 16 vCPUs (AMD EPYC).", "HSE06 single point (77 atoms, 3 k-points, cell with vacuum): 86 s on 16 vCPUs (Intel Xeon).", "Together these used 20 vCPU-hours.", "These runs were for 7 cuts of its faces together."]}}